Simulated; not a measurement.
{"material": "amorphous Nd₀.₇Ta₀.₃O₁.₈ on GaN", "family": "amorphous insulators on GaN and silicon carbide", "design": {"channel": "GaN", "host": "Nd", "guest": "Ta", "share": 0.3, "nitrogen": 0}, "what": "one periodic stack of amorphous Nd₀.₇Ta₀.₃O₁.₈ and GaN(0001), with two interfaces", "formula": "Ga120Nd25Ta11H18N120O74", "method": "Quenched from the melt with the learned potential PET-MAD, and partly relaxed in r²SCAN (our DFT code) with the channel's inner planes held. The barriers use this stack's line-up, HSE06 edges for the channel, and dielectric-dependent PBE0 edges for the vibrating glass. The channel is two mirrored halves, whose backs are capped with hydrogen and face each other across a gap.", "check_against_measurements": {"summary": "Barriers for holes were compared with 18 photoemission values from three groups, mostly of simple oxides on GaN. A change of insulator within one group's values was 0.63 eV off, against 1.03 eV for predicting no change, but among the metal oxides alone it was hardly better than predicting no change. Barriers for electrons failed the same check (1.6 eV off, no better than no change), and oxynitrides, the interface's own dipole and the other properties are unchecked.", "properties": {"barrier for holes": {"bar": "missed, with an error in a change of 0.63 eV, where 0.5 was allowed and predicting no change gives 1.03", "least_change_taken_as_resolved": "0.65 eV"}}, "failed": {"barrier for electrons": "an error in a change of 1.63 eV, against a bar of 0.50 and 1.60 for predicting no change"}}, "caveats": ["The learned potential treated Nd as La. DFT has Nd with its 4f shell in the core, so the edges leave out any 4f levels.", "The hybrid's gaps of these glasses can miss those of real films by about 2 eV either way. Silica's is 9.9 eV against a measured 8.9 (Afanas'ev and Stesmans, 2000), and MgO's barriers on GaN are 2.3 eV for holes and 0.1 for electrons, against a measured 1.2 and 2.8 (Supardan and colleagues, 2019)."], "caution": "Some of these results are doubtful; see the notes after them.", "quench_ps": 13.8, "barriers_ev": {"electrons": 1.197, "holes": 1.187}, "r2scan_gap_at_one_k_point_ev": 2.223, "largest_force_left_ev_angstrom": 0.449, "structure_from_learned_potential": {"lattice_angstrom": [[9.567, 5.524, 0.0], [-9.567, 5.524, 0.0], [0.0, 0.0, 46.621]], "sites_fractional": [["Ga", 0.9968, 0.4957, 0.5997], ["Ga", 0.171, 0.8273, 0.6012], ["Ga", 0.0037, 0.0062, 0.601], ["Ga", 0.1647, 0.3388, 0.6029], ["Ga", 0.3344, 0.6663, 0.5987], ["Ga", 0.33, 0.1585, 0.6052], ["Ga", 0.494, 0.4956, 0.6048], ["Ga", 0.6734, 0.8312, 0.6032], ["Ga", 0.5057, 0.0005, 0.6055], ["Ga", 0.6668, 0.3447, 0.6013], ["Ga", 0.8347, 0.6654, 0.593], ["Ga", 0.836, 0.1627, 0.6016], ["N", 0.1641, 0.663, 0.5866], ["N", 0.3366, 0.9969, 0.5897], ["N", 0.171, 0.1713, 0.5892], ["N", 0.3346, 0.4989, 0.5877], ["N", 0.5081, 0.8367, 0.589], ["N", 0.4919, 0.3285, 0.5896], ["N", 0.6639, 0.6604, 0.5886], ["N", 0.8347, 0.996, 0.5876], ["N", 0.6685, 0.172, 0.5905], ["N", 0.8348, 0.5006, 0.585], ["N", 0.0041, 0.8356, 0.589], ["N", 0.9979, 0.3297, 0.587], ["Ga", 0.1662, 0.6662, 0.5452], ["Ga", 0.3352, 0.0009, 0.547], ["Ga", 0.1688, 0.1687, 0.5468], ["Ga", 0.3333, 0.499, 0.5461], ["Ga", 0.5017, 0.8352, 0.5467], ["Ga", 0.498, 0.3325, 0.547], ["Ga", 0.6632, 0.6656, 0.5456], ["Ga", 0.8332, 0.9995, 0.5459], ["Ga", 0.6666, 0.167, 0.5472], ["Ga", 0.8334, 0.4979, 0.5439], ["Ga", 0.0028, 0.8359, 0.5452], ["Ga", 0.0001, 0.3323, 0.5457], ["N", 0.0, 0.5, 0.5324], ["N", 0.1667, 0.8333, 0.5324], ["N", 0.0, 0.0, 0.5324], ["N", 0.1667, 0.3333, 0.5324], ["N", 0.3333, 0.6667, 0.5324], ["N", 0.3333, 0.1667, 0.5324], ["N", 0.5, 0.5, 0.5324], ["N", 0.6667, 0.8333, 0.5324], ["N", 0.5, 0.0, 0.5324], ["N", 0.6667, 0.3333, 0.5324], ["N", 0.8333, 0.6667, 0.5324], ["N", 0.8333, 0.1667, 0.5324], ["Ga", 0.0, 0.5, 0.4904], ["Ga", 0.1667, 0.8333, 0.4904], ["Ga", 0.0, 0.0, 0.4904], ["Ga", 0.1667, 0.3333, 0.4904], ["Ga", 0.3333, 0.6667, 0.4904], ["Ga", 0.3333, 0.1667, 0.4904], ["Ga", 0.5, 0.5, 0.4904], ["Ga", 0.6667, 0.8333, 0.4904], ["Ga", 0.5, 0.0, 0.4904], ["Ga", 0.6667, 0.3333, 0.4904], ["Ga", 0.8333, 0.6667, 0.4904], ["Ga", 0.8333, 0.1667, 0.4904], ["N", 0.1667, 0.6667, 0.4767], ["N", 0.3333, 1.0, 0.4767], ["N", 0.1667, 0.1667, 0.4767], ["N", 0.3333, 0.5, 0.4767], ["N", 0.5, 0.8333, 0.4767], ["N", 0.5, 0.3333, 0.4767], ["N", 0.6667, 0.6667, 0.4767], ["N", 0.8333, 1.0, 0.4767], ["N", 0.6667, 0.1667, 0.4767], ["N", 0.8333, 0.5, 0.4767], ["N", 0.0, 0.8333, 0.4767], ["N", 1.0, 0.3333, 0.4767], ["Ga", 0.1667, 0.6667, 0.4347], ["Ga", 0.3333, 1.0, 0.4347], ["Ga", 0.1667, 0.1667, 0.4347], ["Ga", 0.3333, 0.5, 0.4347], ["Ga", 0.5, 0.8333, 0.4347], ["Ga", 0.5, 0.3333, 0.4347], ["Ga", 0.6667, 0.6667, 0.4347], ["Ga", 0.8333, 1.0, 0.4347], ["Ga", 0.6667, 0.1667, 0.4347], ["Ga", 0.8333, 0.5, 0.4347], ["Ga", 0.0, 0.8333, 0.4347], ["Ga", 1.0, 0.3333, 0.4347], ["N", 0.0, 0.5, 0.421], ["N", 0.1667, 0.8333, 0.421], ["N", 0.0, 0.0, 0.421], ["N", 0.1667, 0.3333, 0.421], ["N", 0.3333, 0.6667, 0.421], ["N", 0.3333, 0.1667, 0.421], ["N", 0.5, 0.5, 0.421], ["N", 0.6667, 0.8333, 0.421], ["N", 0.5, 0.0, 0.421], ["N", 0.6667, 0.3333, 0.421], ["N", 0.8333, 0.6667, 0.421], ["N", 0.8333, 0.1667, 0.421], ["Ga", 0.0, 0.5, 0.379], ["Ga", 0.1667, 0.8333, 0.379], ["Ga", 0.0, 0.0, 0.379], ["Ga", 0.1667, 0.3333, 0.379], ["Ga", 0.3333, 0.6667, 0.379], ["Ga", 0.3333, 0.1667, 0.379], ["Ga", 0.5, 0.5, 0.379], ["Ga", 0.6667, 0.8333, 0.379], ["Ga", 0.5, 0.0, 0.379], ["Ga", 0.6667, 0.3333, 0.379], ["Ga", 0.8333, 0.6667, 0.379], ["Ga", 0.8333, 0.1667, 0.379], ["N", 0.1667, 0.6667, 0.3653], ["N", 0.3333, 1.0, 0.3653], ["N", 0.1667, 0.1667, 0.3653], ["N", 0.3333, 0.5, 0.3653], ["N", 0.5, 0.8333, 0.3653], ["N", 0.5, 0.3333, 0.3653], ["N", 0.6667, 0.6667, 0.3653], ["N", 0.8333, 1.0, 0.3653], ["N", 0.6667, 0.1667, 0.3653], ["N", 0.8333, 0.5, 0.3653], ["N", 0.0, 0.8333, 0.3653], ["N", 1.0, 0.3333, 0.3653], ["H", 0.3333, 1.0, 0.3434], ["H", 0.1667, 0.1667, 0.3434], ["H", 0.3333, 0.5, 0.3434], ["H", 0.5, 0.8333, 0.3434], ["H", 0.6667, 0.6667, 0.3434], ["H", 0.6667, 0.1667, 0.3434], ["H", 0.8333, 0.5, 0.3434], ["H", 0.0, 0.8333, 0.3434], ["H", 1.0, 0.3333, 0.3434], ["Ga", 0.9972, 0.4994, 0.0009], ["Ga", 0.163, 0.8283, 0.0002], ["Ga", 0.994, 0.9928, 0.9995], ["Ga", 0.1648, 0.3335, 0.0098], ["Ga", 0.3313, 0.6667, 0.9995], ["Ga", 0.3284, 0.1689, 0.9979], ["Ga", 0.5009, 0.4993, 0.9985], ["Ga", 0.6631, 0.831, 0.9989], ["Ga", 0.499, 0.0028, 0.0017], ["Ga", 0.6666, 0.3316, 0.0003], ["Ga", 0.8291, 0.6667, 0.9998], ["Ga", 0.8327, 0.1635, 0.0002], ["N", 0.1657, 0.663, 0.0143], ["N", 0.3295, 0.0015, 0.013], ["N", 0.1596, 0.1625, 0.0142], ["N", 0.3338, 0.501, 0.0135], ["N", 0.497, 0.8324, 0.0137], ["N", 0.4977, 0.3301, 0.013], ["N", 0.6631, 0.6665, 0.0139], ["N", 0.8301, 0.9968, 0.0134], ["N", 0.6685, 0.1668, 0.0143], ["N", 0.8309, 0.5012, 0.0137], ["N", 0.9973, 0.8306, 0.0139], ["N", 0.9967, 0.332, 0.0152], ["Ga", 0.167, 0.6665, 0.0558], ["Ga", 0.3327, 0.0003, 0.0552], ["Ga", 0.166, 0.1633, 0.0566], ["Ga", 0.3366, 0.5032, 0.0565], ["Ga", 0.5004, 0.8333, 0.0555], ["Ga", 0.4997, 0.3327, 0.055], ["Ga", 0.6666, 0.6671, 0.0554], ["Ga", 0.8327, 0.9991, 0.0553], ["Ga", 0.667, 0.1669, 0.056], ["Ga", 0.8327, 0.5007, 0.0556], ["Ga", 0.9994, 0.8325, 0.0556], ["Ga", 0.9973, 0.3331, 0.0572], ["N", 0.0, 0.5, 0.0694], ["N", 0.1667, 0.8333, 0.0694], ["N", 0.0, 0.0, 0.0694], ["N", 0.1667, 0.3333, 0.0694], ["N", 0.3333, 0.6667, 0.0694], ["N", 0.3333, 0.1667, 0.0694], ["N", 0.5, 0.5, 0.0694], ["N", 0.6667, 0.8333, 0.0694], ["N", 0.5, 0.0, 0.0694], ["N", 0.6667, 0.3333, 0.0694], ["N", 0.8333, 0.6667, 0.0694], ["N", 0.8333, 0.1667, 0.0694], ["Ga", 0.0, 0.5, 0.1114], ["Ga", 0.1667, 0.8333, 0.1114], ["Ga", 0.0, 0.0, 0.1114], ["Ga", 0.1667, 0.3333, 0.1114], ["Ga", 0.3333, 0.6667, 0.1114], ["Ga", 0.3333, 0.1667, 0.1114], ["Ga", 0.5, 0.5, 0.1114], ["Ga", 0.6667, 0.8333, 0.1114], ["Ga", 0.5, 0.0, 0.1114], ["Ga", 0.6667, 0.3333, 0.1114], ["Ga", 0.8333, 0.6667, 0.1114], ["Ga", 0.8333, 0.1667, 0.1114], ["N", 0.1667, 0.6667, 0.1251], ["N", 0.3333, 1.0, 0.1251], ["N", 0.1667, 0.1667, 0.1251], ["N", 0.3333, 0.5, 0.1251], ["N", 0.5, 0.8333, 0.1251], ["N", 0.5, 0.3333, 0.1251], ["N", 0.6667, 0.6667, 0.1251], ["N", 0.8333, 1.0, 0.1251], ["N", 0.6667, 0.1667, 0.1251], ["N", 0.8333, 0.5, 0.1251], ["N", 0.0, 0.8333, 0.1251], ["N", 1.0, 0.3333, 0.1251], ["Ga", 0.1667, 0.6667, 0.1671], ["Ga", 0.3333, 1.0, 0.1671], ["Ga", 0.1667, 0.1667, 0.1671], ["Ga", 0.3333, 0.5, 0.1671], ["Ga", 0.5, 0.8333, 0.1671], ["Ga", 0.5, 0.3333, 0.1671], ["Ga", 0.6667, 0.6667, 0.1671], ["Ga", 0.8333, 1.0, 0.1671], ["Ga", 0.6667, 0.1667, 0.1671], ["Ga", 0.8333, 0.5, 0.1671], ["Ga", 0.0, 0.8333, 0.1671], ["Ga", 1.0, 0.3333, 0.1671], ["N", 0.0, 0.5, 0.1809], ["N", 0.1667, 0.8333, 0.1809], ["N", 0.0, 0.0, 0.1809], ["N", 0.1667, 0.3333, 0.1809], ["N", 0.3333, 0.6667, 0.1809], ["N", 0.3333, 0.1667, 0.1809], ["N", 0.5, 0.5, 0.1809], ["N", 0.6667, 0.8333, 0.1809], ["N", 0.5, 0.0, 0.1809], ["N", 0.6667, 0.3333, 0.1809], ["N", 0.8333, 0.6667, 0.1809], ["N", 0.8333, 0.1667, 0.1809], ["Ga", 0.0, 0.5, 0.2228], ["Ga", 0.1667, 0.8333, 0.2228], ["Ga", 0.0, 0.0, 0.2228], ["Ga", 0.1667, 0.3333, 0.2228], ["Ga", 0.3333, 0.6667, 0.2228], ["Ga", 0.3333, 0.1667, 0.2228], ["Ga", 0.5, 0.5, 0.2228], ["Ga", 0.6667, 0.8333, 0.2228], ["Ga", 0.5, 0.0, 0.2228], ["Ga", 0.6667, 0.3333, 0.2228], ["Ga", 0.8333, 0.6667, 0.2228], ["Ga", 0.8333, 0.1667, 0.2228], ["N", 0.1667, 0.6667, 0.2366], ["N", 0.3333, 1.0, 0.2366], ["N", 0.1667, 0.1667, 0.2366], ["N", 0.3333, 0.5, 0.2366], ["N", 0.5, 0.8333, 0.2366], ["N", 0.5, 0.3333, 0.2366], ["N", 0.6667, 0.6667, 0.2366], ["N", 0.8333, 1.0, 0.2366], ["N", 0.6667, 0.1667, 0.2366], ["N", 0.8333, 0.5, 0.2366], ["N", 0.0, 0.8333, 0.2366], ["N", 1.0, 0.3333, 0.2366], ["H", 0.3333, 1.0, 0.2584], ["H", 0.1667, 0.1667, 0.2584], ["H", 0.3333, 0.5, 0.2584], ["H", 0.5, 0.8333, 0.2584], ["H", 0.6667, 0.6667, 0.2584], ["H", 0.6667, 0.1667, 0.2584], ["H", 0.8333, 0.5, 0.2584], ["H", 0.0, 0.8333, 0.2584], ["H", 1.0, 0.3333, 0.2584], ["Ta", 0.4901, 0.8502, 0.9418], ["Ta", 0.5157, 0.1304, 0.7811], ["O", 0.6966, 0.8143, 0.6424], ["O", 0.2014, 0.991, 0.6974], ["Ta", 0.8532, 0.8214, 0.9323], ["O", 0.1594, 0.3652, 0.6417], ["O", 0.5721, 0.8587, 0.906], ["O", 0.7148, 0.2005, 0.7824], ["Nd", 0.6199, 0.4552, 0.9286], ["Nd", 0.7832, 0.2885, 0.6625], ["Ta", 0.3375, 0.2659, 0.8841], ["O", 0.9631, 0.3998, 0.6942], ["O", 0.0643, 0.1698, 0.7026], ["Nd", 0.0913, 0.2197, 0.9356], ["Nd", 0.1432, 0.5654, 0.6689], ["O", 0.8885, 0.7267, 0.7989], ["O", 0.5973, 0.3053, 0.6903], ["O", 0.5112, 0.0069, 0.9619], ["Ta", 0.1065, 0.9264, 0.6623], ["O", 0.8677, 0.0521, 0.7585], ["O", 0.3187, 0.6729, 0.6371], ["O", 0.9941, 0.8098, 0.9144], ["O", 0.9911, 0.876, 0.7455], ["O", 0.5972, 0.6383, 0.8386], ["Nd", 0.6338, 0.9405, 0.7394], ["O", 0.867, 0.188, 0.9611], ["O", 0.8101, 0.678, 0.9602], ["O", 0.1488, 0.1187, 0.8978], ["O", 0.7454, 0.1068, 0.7029], ["O", 0.4447, 0.7926, 0.8526], ["O", 0.981, 0.9788, 0.9596], ["O", 0.0008, 0.2063, 0.857], ["Nd", 0.4956, 0.7721, 0.6675], ["O", 0.8392, 0.1379, 0.6405], ["O", 0.6516, 0.8381, 0.9592], ["O", 0.1621, 0.3602, 0.7573], ["O", 0.3425, 0.4936, 0.8035], ["O", 0.2854, 0.1721, 0.9602], ["O", 0.6828, 0.7895, 0.7738], ["Nd", 0.258, 0.8101, 0.7515], ["Ta", 0.8851, 0.8682, 0.7762], ["Nd", 0.8529, 0.4832, 0.7875], ["Nd", 0.5027, 0.7439, 0.8085], ["O", 0.0023, 0.3505, 0.9147], ["O", 0.2335, 0.6676, 0.8139], ["O", 0.2328, 0.5983, 0.8825], ["Ta", 0.596, 0.3491, 0.7301], ["O", 0.6923, 0.3283, 0.9608], ["O", 0.7119, 0.691, 0.9053], ["O", 0.3058, 0.1218, 0.6456], ["Ta", 0.831, 0.312, 0.9367], ["O", 0.0098, 0.3864, 0.8056], ["O", 0.3293, 0.5352, 0.6931], ["Nd", 0.5105, 0.4063, 0.8222], ["O", 0.5139, 0.1378, 0.7373], ["O", 0.4841, 0.9399, 0.78], ["O", 0.6282, 0.782, 0.707], ["Nd", 0.4805, 0.6361, 0.8837], ["O", 0.2931, 0.0265, 0.774], ["Nd", 0.8588, 0.1361, 0.8115], ["Nd", 0.8298, 0.6819, 0.8544], ["O", 0.423, 0.1694, 0.8993], ["O", 0.468, 0.1526, 0.8187], ["O", 0.393, 0.8541, 0.7096], ["O", 0.2914, 0.2356, 0.8445], ["O", 0.3857, 0.3096, 0.7258], ["O", 0.7517, 0.4685, 0.8318], ["Nd", 0.4389, 0.0621, 0.685], ["O", 0.0313, 0.0227, 0.6412], ["O", 0.4879, 0.505, 0.6448], ["O", 0.1497, 0.802, 0.9619], ["O", 0.9919, 0.4754, 0.9623], ["O", 0.9292, 0.7959, 0.6749], ["Nd", 0.8982, 0.365, 0.8688], ["O", 0.6921, 0.4177, 0.6379], ["O", 0.019, 0.9205, 0.8557], ["O", 0.5206, 0.4269, 0.8753], ["Nd", 0.2098, 0.0144, 0.8229], ["O", 0.162, 0.8159, 0.6424], ["Ta", 0.9454, 0.0285, 0.8711], ["O", 0.5203, 0.0005, 0.6455], ["Nd", 0.6949, 0.5798, 0.669], ["O", 0.6414, 0.535, 0.7197], ["O", 0.3445, 0.681, 0.959], ["O", 0.2796, 0.9017, 0.8575], ["Nd", 0.9287, 0.2831, 0.7336], ["O", 0.8534, 0.4751, 0.9128], ["Nd", 0.1114, 0.6327, 0.9268], ["Ta", 0.2271, 0.7122, 0.853], ["O", 0.7818, 0.3989, 0.7396], ["O", 0.3448, 0.8564, 0.9174], ["Nd", 0.8558, 0.0023, 0.6761], ["O", 0.5045, 0.4925, 0.9604], ["O", 0.7186, 0.1964, 0.9069], ["O", 0.3133, 0.3898, 0.9081], ["O", 0.5646, 0.3417, 0.7744], ["Nd", 0.1621, 0.1292, 0.742], ["Nd", 0.2773, 0.3127, 0.6714], ["Nd", 0.5392, 0.0277, 0.8751], ["O", 0.9667, 0.4817, 0.6381], ["Nd", 0.2377, 0.9891, 0.9303], ["O", 0.7293, 0.1705, 0.8463], ["Nd", 0.4446, 0.5537, 0.7334], ["Ta", 0.186, 0.4969, 0.7849], ["O", 0.0293, 0.631, 0.8577], ["O", 0.0173, 0.024, 0.798], ["O", 0.0812, 0.5718, 0.7627], ["O", 0.7882, 0.9387, 0.8479], ["O", 0.879, 0.9941, 0.9095], ["O", 0.3526, 0.6643, 0.7629]]}, "structure_after_r2scan": {"lattice_angstrom": [[9.567, 5.524, 0.0], [-9.567, 5.524, 0.0], [0.0, 0.0, 46.621]], "sites_fractional": [["Ga", 0.0012, 0.4965, 0.5998], ["Ga", 0.165, 0.8296, 0.6039], ["Ga", 0.0005, 0.9987, 0.6008], ["Ga", 0.1678, 0.3318, 0.603], ["Ga", 0.3312, 0.6678, 0.6003], ["Ga", 0.3299, 0.1585, 0.6057], ["Ga", 0.497, 0.5021, 0.6047], ["Ga", 0.6745, 0.8321, 0.6027], ["Ga", 0.5048, 0.0006, 0.6056], ["Ga", 0.6722, 0.3538, 0.6019], ["Ga", 0.8257, 0.6457, 0.6008], ["Ga", 0.8364, 0.1679, 0.6027], ["N", 0.1647, 0.6683, 0.5873], ["N", 0.3346, 0.9966, 0.5904], ["N", 0.1706, 0.1654, 0.5887], ["N", 0.3336, 0.5006, 0.5882], ["N", 0.5069, 0.8358, 0.5893], ["N", 0.4938, 0.3311, 0.5907], ["N", 0.6666, 0.6616, 0.5887], ["N", 0.8346, 0.0004, 0.588], ["N", 0.6675, 0.1751, 0.591], ["N", 0.8392, 0.4967, 0.5842], ["N", 0.994, 0.8245, 0.5899], ["N", 0.0031, 0.3297, 0.5875], ["Ga", 0.1661, 0.6673, 0.5459], ["Ga", 0.334, 0.9999, 0.5476], ["Ga", 0.1683, 0.1677, 0.5468], ["Ga", 0.3333, 0.4997, 0.5466], ["Ga", 0.5014, 0.8345, 0.547], ["Ga", 0.4982, 0.3327, 0.5475], ["Ga", 0.6662, 0.6658, 0.5465], ["Ga", 0.8333, 0.0003, 0.5463], ["Ga", 0.6667, 0.1681, 0.5477], ["Ga", 0.8342, 0.4998, 0.5441], ["Ga", 0.9993, 0.8316, 0.5469], ["Ga", 0.0006, 0.3324, 0.5462], ["N", 0.0, 0.5, 0.5324], ["N", 0.1667, 0.8333, 0.5324], ["N", 0.0, 0.0, 0.5324], ["N", 0.1667, 0.3333, 0.5324], ["N", 0.3333, 0.6667, 0.5324], ["N", 0.3333, 0.1667, 0.5324], ["N", 0.5, 0.5, 0.5324], ["N", 0.6667, 0.8333, 0.5324], ["N", 0.5, 0.0, 0.5324], ["N", 0.6667, 0.3333, 0.5324], ["N", 0.8333, 0.6667, 0.5324], ["N", 0.8333, 0.1667, 0.5324], ["Ga", 0.0, 0.5, 0.4904], ["Ga", 0.1667, 0.8333, 0.4904], ["Ga", 0.0, 0.0, 0.4904], ["Ga", 0.1667, 0.3333, 0.4904], ["Ga", 0.3333, 0.6667, 0.4904], ["Ga", 0.3333, 0.1667, 0.4904], ["Ga", 0.5, 0.5, 0.4904], ["Ga", 0.6667, 0.8333, 0.4904], ["Ga", 0.5, 0.0, 0.4904], ["Ga", 0.6667, 0.3333, 0.4904], ["Ga", 0.8333, 0.6667, 0.4904], ["Ga", 0.8333, 0.1667, 0.4904], ["N", 0.1667, 0.6667, 0.4767], ["N", 0.3333, 1.0, 0.4767], ["N", 0.1667, 0.1667, 0.4767], ["N", 0.3333, 0.5, 0.4767], ["N", 0.5, 0.8333, 0.4767], ["N", 0.5, 0.3333, 0.4767], ["N", 0.6667, 0.6667, 0.4767], ["N", 0.8333, 1.0, 0.4767], ["N", 0.6667, 0.1667, 0.4767], ["N", 0.8333, 0.5, 0.4767], ["N", 0.0, 0.8333, 0.4767], ["N", 1.0, 0.3333, 0.4767], ["Ga", 0.1667, 0.6667, 0.4347], ["Ga", 0.3333, 1.0, 0.4347], ["Ga", 0.1667, 0.1667, 0.4347], ["Ga", 0.3333, 0.5, 0.4347], ["Ga", 0.5, 0.8333, 0.4347], ["Ga", 0.5, 0.3333, 0.4347], ["Ga", 0.6667, 0.6667, 0.4347], ["Ga", 0.8333, 1.0, 0.4347], ["Ga", 0.6667, 0.1667, 0.4347], ["Ga", 0.8333, 0.5, 0.4347], ["Ga", 0.0, 0.8333, 0.4347], ["Ga", 1.0, 0.3333, 0.4347], ["N", 0.0, 0.5, 0.421], ["N", 0.1667, 0.8333, 0.421], ["N", 0.0, 0.0, 0.421], ["N", 0.1667, 0.3333, 0.421], ["N", 0.3333, 0.6667, 0.421], ["N", 0.3333, 0.1667, 0.421], ["N", 0.5, 0.5, 0.421], ["N", 0.6667, 0.8333, 0.421], ["N", 0.5, 0.0, 0.421], ["N", 0.6667, 0.3333, 0.421], ["N", 0.8333, 0.6667, 0.421], ["N", 0.8333, 0.1667, 0.421], ["Ga", 0.0, 0.5, 0.379], ["Ga", 0.1667, 0.8333, 0.379], ["Ga", 0.0, 0.0, 0.379], ["Ga", 0.1667, 0.3333, 0.379], ["Ga", 0.3333, 0.6667, 0.379], ["Ga", 0.3333, 0.1667, 0.379], ["Ga", 0.5, 0.5, 0.379], ["Ga", 0.6667, 0.8333, 0.379], ["Ga", 0.5, 0.0, 0.379], ["Ga", 0.6667, 0.3333, 0.379], ["Ga", 0.8333, 0.6667, 0.379], ["Ga", 0.8333, 0.1667, 0.379], ["N", 0.1667, 0.6667, 0.3653], ["N", 0.3333, 1.0, 0.3653], ["N", 0.1667, 0.1667, 0.3653], ["N", 0.3333, 0.5, 0.3653], ["N", 0.5, 0.8333, 0.3653], ["N", 0.5, 0.3333, 0.3653], ["N", 0.6667, 0.6667, 0.3653], ["N", 0.8333, 1.0, 0.3653], ["N", 0.6667, 0.1667, 0.3653], ["N", 0.8333, 0.5, 0.3653], ["N", 0.0, 0.8333, 0.3653], ["N", 1.0, 0.3333, 0.3653], ["H", 0.3333, 1.0, 0.3434], ["H", 0.1667, 0.1667, 0.3434], ["H", 0.3333, 0.5, 0.3434], ["H", 0.5, 0.8333, 0.3434], ["H", 0.6667, 0.6667, 0.3434], ["H", 0.6667, 0.1667, 0.3434], ["H", 0.8333, 0.5, 0.3434], ["H", 0.0, 0.8333, 0.3434], ["H", 1.0, 0.3333, 0.3434], ["Ga", 0.9977, 0.5011, 0.9999], ["Ga", 0.164, 0.8317, 0.9993], ["Ga", 0.994, 0.9954, 0.9981], ["Ga", 0.1651, 0.335, 0.0089], ["Ga", 0.3305, 0.669, 0.9986], ["Ga", 0.3271, 0.171, 0.9971], ["Ga", 0.502, 0.5002, 0.9968], ["Ga", 0.6614, 0.8328, 0.9981], ["Ga", 0.499, 0.0048, 0.0012], ["Ga", 0.6665, 0.3342, 0.9991], ["Ga", 0.8292, 0.6692, 0.9984], ["Ga", 0.833, 0.1654, 0.9996], ["N", 0.1653, 0.6653, 0.0137], ["N", 0.3299, 0.0042, 0.0127], ["N", 0.1588, 0.1636, 0.014], ["N", 0.3348, 0.5032, 0.0126], ["N", 0.4959, 0.8339, 0.0136], ["N", 0.4976, 0.3314, 0.0125], ["N", 0.6635, 0.6683, 0.013], ["N", 0.83, 0.9982, 0.0128], ["N", 0.6691, 0.1696, 0.0137], ["N", 0.8314, 0.5037, 0.013], ["N", 0.997, 0.8331, 0.0131], ["N", 0.9968, 0.3339, 0.0148], ["Ga", 0.1669, 0.6668, 0.0553], ["Ga", 0.3326, 0.0007, 0.0548], ["Ga", 0.1657, 0.1634, 0.0562], ["Ga", 0.3369, 0.5035, 0.0558], ["Ga", 0.5001, 0.8335, 0.0553], ["Ga", 0.4997, 0.3328, 0.0545], ["Ga", 0.6667, 0.6673, 0.0548], ["Ga", 0.8327, 0.9992, 0.0549], ["Ga", 0.667, 0.1674, 0.0555], ["Ga", 0.8326, 0.5011, 0.055], ["Ga", 0.9991, 0.8328, 0.055], ["Ga", 0.9973, 0.3334, 0.0568], ["N", 0.0, 0.5, 0.0694], ["N", 0.1667, 0.8333, 0.0694], ["N", 0.0, 0.0, 0.0694], ["N", 0.1667, 0.3333, 0.0694], ["N", 0.3333, 0.6667, 0.0694], ["N", 0.3333, 0.1667, 0.0694], ["N", 0.5, 0.5, 0.0694], ["N", 0.6667, 0.8333, 0.0694], ["N", 0.5, 0.0, 0.0694], ["N", 0.6667, 0.3333, 0.0694], ["N", 0.8333, 0.6667, 0.0694], ["N", 0.8333, 0.1667, 0.0694], ["Ga", 0.0, 0.5, 0.1114], ["Ga", 0.1667, 0.8333, 0.1114], ["Ga", 0.0, 0.0, 0.1114], ["Ga", 0.1667, 0.3333, 0.1114], ["Ga", 0.3333, 0.6667, 0.1114], ["Ga", 0.3333, 0.1667, 0.1114], ["Ga", 0.5, 0.5, 0.1114], ["Ga", 0.6667, 0.8333, 0.1114], ["Ga", 0.5, 0.0, 0.1114], ["Ga", 0.6667, 0.3333, 0.1114], ["Ga", 0.8333, 0.6667, 0.1114], ["Ga", 0.8333, 0.1667, 0.1114], ["N", 0.1667, 0.6667, 0.1251], ["N", 0.3333, 1.0, 0.1251], ["N", 0.1667, 0.1667, 0.1251], ["N", 0.3333, 0.5, 0.1251], ["N", 0.5, 0.8333, 0.1251], ["N", 0.5, 0.3333, 0.1251], ["N", 0.6667, 0.6667, 0.1251], ["N", 0.8333, 1.0, 0.1251], ["N", 0.6667, 0.1667, 0.1251], ["N", 0.8333, 0.5, 0.1251], ["N", 0.0, 0.8333, 0.1251], ["N", 1.0, 0.3333, 0.1251], ["Ga", 0.1667, 0.6667, 0.1671], ["Ga", 0.3333, 1.0, 0.1671], ["Ga", 0.1667, 0.1667, 0.1671], ["Ga", 0.3333, 0.5, 0.1671], ["Ga", 0.5, 0.8333, 0.1671], ["Ga", 0.5, 0.3333, 0.1671], ["Ga", 0.6667, 0.6667, 0.1671], ["Ga", 0.8333, 1.0, 0.1671], ["Ga", 0.6667, 0.1667, 0.1671], ["Ga", 0.8333, 0.5, 0.1671], ["Ga", 0.0, 0.8333, 0.1671], ["Ga", 1.0, 0.3333, 0.1671], ["N", 0.0, 0.5, 0.1809], ["N", 0.1667, 0.8333, 0.1809], ["N", 0.0, 0.0, 0.1809], ["N", 0.1667, 0.3333, 0.1809], ["N", 0.3333, 0.6667, 0.1809], ["N", 0.3333, 0.1667, 0.1809], ["N", 0.5, 0.5, 0.1809], ["N", 0.6667, 0.8333, 0.1809], ["N", 0.5, 0.0, 0.1809], ["N", 0.6667, 0.3333, 0.1809], ["N", 0.8333, 0.6667, 0.1809], ["N", 0.8333, 0.1667, 0.1809], ["Ga", 0.0, 0.5, 0.2228], ["Ga", 0.1667, 0.8333, 0.2228], ["Ga", 0.0, 0.0, 0.2228], ["Ga", 0.1667, 0.3333, 0.2228], ["Ga", 0.3333, 0.6667, 0.2228], ["Ga", 0.3333, 0.1667, 0.2228], ["Ga", 0.5, 0.5, 0.2228], ["Ga", 0.6667, 0.8333, 0.2228], ["Ga", 0.5, 0.0, 0.2228], ["Ga", 0.6667, 0.3333, 0.2228], ["Ga", 0.8333, 0.6667, 0.2228], ["Ga", 0.8333, 0.1667, 0.2228], ["N", 0.1667, 0.6667, 0.2366], ["N", 0.3333, 1.0, 0.2366], ["N", 0.1667, 0.1667, 0.2366], ["N", 0.3333, 0.5, 0.2366], ["N", 0.5, 0.8333, 0.2366], ["N", 0.5, 0.3333, 0.2366], ["N", 0.6667, 0.6667, 0.2366], ["N", 0.8333, 1.0, 0.2366], ["N", 0.6667, 0.1667, 0.2366], ["N", 0.8333, 0.5, 0.2366], ["N", 0.0, 0.8333, 0.2366], ["N", 1.0, 0.3333, 0.2366], ["H", 0.3333, 1.0, 0.2584], ["H", 0.1667, 0.1667, 0.2584], ["H", 0.3333, 0.5, 0.2584], ["H", 0.5, 0.8333, 0.2584], ["H", 0.6667, 0.6667, 0.2584], ["H", 0.6667, 0.1667, 0.2584], ["H", 0.8333, 0.5, 0.2584], ["H", 0.0, 0.8333, 0.2584], ["H", 1.0, 0.3333, 0.2584], ["Ta", 0.4856, 0.8547, 0.9409], ["Ta", 0.5145, 0.137, 0.7785], ["O", 0.6962, 0.8238, 0.6423], ["O", 0.22, 0.9744, 0.703], ["Ta", 0.8617, 0.8273, 0.9299], ["O", 0.1797, 0.3458, 0.6424], ["O", 0.5654, 0.8601, 0.9047], ["O", 0.7131, 0.2154, 0.7811], ["Nd", 0.6374, 0.472, 0.9261], ["Nd", 0.796, 0.3203, 0.6653], ["Ta", 0.3411, 0.2752, 0.8824], ["O", 0.967, 0.4046, 0.6971], ["O", 0.0939, 0.1249, 0.6929], ["Nd", 0.09, 0.221, 0.9325], ["Nd", 0.1526, 0.506, 0.6678], ["O", 0.8821, 0.7397, 0.7974], ["O", 0.5903, 0.3112, 0.6873], ["O", 0.5114, 0.0117, 0.9616], ["Ta", 0.1076, 0.9573, 0.6679], ["O", 0.8532, 0.0583, 0.7607], ["O", 0.3057, 0.6776, 0.6384], ["O", 0.0061, 0.8155, 0.9136], ["O", 0.974, 0.884, 0.7431], ["O", 0.5822, 0.6374, 0.8366], ["Nd", 0.6307, 0.9344, 0.7363], ["O", 0.8679, 0.1918, 0.9605], ["O", 0.8137, 0.6837, 0.9584], ["O", 0.1486, 0.1229, 0.8958], ["O", 0.7553, 0.1219, 0.7044], ["O", 0.4436, 0.7955, 0.8506], ["O", 0.9788, 0.9837, 0.9579], ["O", 0.9955, 0.2129, 0.8541], ["Nd", 0.4906, 0.7794, 0.6674], ["O", 0.8349, 0.1628, 0.6419], ["O", 0.642, 0.8399, 0.9589], ["O", 0.1543, 0.3767, 0.7497], ["O", 0.3594, 0.4966, 0.7905], ["O", 0.2772, 0.174, 0.9597], ["O", 0.6712, 0.7907, 0.7711], ["Nd", 0.2649, 0.8329, 0.7451], ["Ta", 0.8789, 0.8842, 0.7744], ["Nd", 0.8548, 0.4987, 0.7864], ["Nd", 0.4909, 0.7395, 0.8055], ["O", 0.9953, 0.3441, 0.9126], ["O", 0.2374, 0.628, 0.8157], ["O", 0.2333, 0.6175, 0.8846], ["Ta", 0.5937, 0.3571, 0.7281], ["O", 0.6957, 0.3387, 0.9596], ["O", 0.7181, 0.6988, 0.9031], ["O", 0.3171, 0.1379, 0.6473], ["Ta", 0.8316, 0.3143, 0.9361], ["O", 0.9951, 0.3822, 0.7953], ["O", 0.356, 0.546, 0.6933], ["Nd", 0.5031, 0.4087, 0.8186], ["O", 0.5168, 0.1484, 0.7349], ["O", 0.4836, 0.9477, 0.7767], ["O", 0.6644, 0.8131, 0.7006], ["Nd", 0.4799, 0.6431, 0.8817], ["O", 0.2866, 0.0298, 0.7706], ["Nd", 0.8515, 0.145, 0.8108], ["Nd", 0.8187, 0.6957, 0.8473], ["O", 0.417, 0.166, 0.8965], ["O", 0.4608, 0.1618, 0.8154], ["O", 0.4215, 0.8692, 0.7075], ["O", 0.2932, 0.2459, 0.8429], ["O", 0.3807, 0.3091, 0.7237], ["O", 0.7369, 0.4798, 0.8273], ["Nd", 0.443, 0.0652, 0.6839], ["O", 0.0218, 0.0206, 0.6398], ["O", 0.4971, 0.5204, 0.6443], ["O", 0.1558, 0.8147, 0.9609], ["O", 0.9971, 0.4798, 0.9612], ["O", 0.9303, 0.8222, 0.6791], ["Nd", 0.8872, 0.3619, 0.8697], ["O", 0.7326, 0.4903, 0.6347], ["O", 0.0249, 0.9278, 0.8531], ["O", 0.5245, 0.4359, 0.8762], ["Nd", 0.2112, 0.0267, 0.8201], ["O", 0.1541, 0.8504, 0.6438], ["Ta", 0.9514, 0.036, 0.8681], ["O", 0.517, 0.9945, 0.6454], ["Nd", 0.7053, 0.6354, 0.6716], ["O", 0.6295, 0.5408, 0.718], ["O", 0.338, 0.6862, 0.9579], ["O", 0.2712, 0.896, 0.851], ["Nd", 0.9031, 0.2856, 0.738], ["O", 0.8607, 0.4828, 0.9121], ["Nd", 0.1093, 0.6446, 0.9267], ["Ta", 0.2208, 0.7061, 0.8513], ["O", 0.781, 0.4153, 0.7385], ["O", 0.3464, 0.8736, 0.9161], ["Nd", 0.8543, 0.0165, 0.6739], ["O", 0.5098, 0.491, 0.9589], ["O", 0.7106, 0.2032, 0.9067], ["O", 0.3032, 0.3941, 0.9053], ["O", 0.5548, 0.3502, 0.7713], ["Nd", 0.1651, 0.1204, 0.7392], ["Nd", 0.3362, 0.332, 0.6722], ["Nd", 0.5269, 0.0231, 0.8747], ["O", 0.9782, 0.478, 0.6382], ["Nd", 0.2383, 0.0001, 0.9286], ["O", 0.7191, 0.1698, 0.8461], ["Nd", 0.4315, 0.5389, 0.7375], ["Ta", 0.1836, 0.5116, 0.7789], ["O", 0.0209, 0.6151, 0.8517], ["O", 0.0276, 0.0392, 0.7945], ["O", 0.0892, 0.6096, 0.7639], ["O", 0.7969, 0.9397, 0.8437], ["O", 0.8818, 0.9949, 0.9065], ["O", 0.3479, 0.6788, 0.7587]]}, "definitions": "The barrier for holes is the channel's valence edge less the insulator's, and that for electrons is the insulator's conduction edge less the channel's. By our own rule, the glass's valence edge passes over one filled level for every 20 anions, which in oxides usually puts it 0.2 to 0.7 eV under the highest, and with nitrogen can put it further. Its conduction edge passes over up to as many empty levels that are spread over fewer than ten atoms.", "notes_on_the_results": {"known_limit": "Against 12 measured cases on GaN and SiC, ten of this method's conduction edges were within about 0.8 eV, as often high as low. MgO's was about 3 eV too low, and that of an oxide of Al and Ti 1.5 eV too high. So a change in the barrier for electrons between insulators was no better than predicting none. Where our DFT code holds a lanthanide's 4f shell in the core, it uses pslibrary's PAW files with an added f projector. That projector was set by agreement with VASP, so a repeat in VASP isn't wholly independent. "}, "run_times": ["r²SCAN and HSE06 on the channel's crystal in our DFT code (4 atoms): 11 s on 16 vCPUs (Intel Xeon).", "melt, quench and vibrations of the glass with PET-MAD, 6 runs (95 atoms): 1,737 to 1,846 s each on 4 vCPUs (AMD EPYC).", "r²SCAN relaxation of the glass in our DFT code, 6 runs (95 atoms): 216 to 646 s each on 16 vCPUs (AMD EPYC, Intel Xeon).", "levels of the glass in our DFT code, once with HSE06 and twice with dielectric-dependent PBE0, 6 runs (95 atoms): 263 to 421 s each on 16 vCPUs (AMD EPYC, Intel Xeon).", "melt and quench of the insulator on the channel with PET-MAD, 10 runs (278 atoms): 672 to 1,370 s each on 16 vCPUs (AMD EPYC, Intel Xeon).", "r²SCAN relaxation of the stack in our DFT code, 10 runs (368 atoms): 558 to 1,104 s each on 16 vCPUs (AMD EPYC, Intel Xeon)."]}